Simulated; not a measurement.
{"formula": "Mo2Al", "space_group": "P-3m1", "property": "Bader charges", "method": {"name": "r²SCAN, with Bader's analysis of the density", "program": "our DFT code", "known_error": "In our tests on over 100 crystals, our DFT code's and VASP's mean charges of an element differed by 0.01 e in the median, and by about 0.3 e at most, in perchlorates, where our DFT code's match a calculation with all the electrons."}, "notes": ["A Bader charge is not an oxidation state: in a salt it's usually smaller, and in an alloy it also counts how the atoms share the space.", "Our own script averages the atoms' charges, and gives any maximum of the density on a bond between two like atoms of a non-metal or metalloid to those atoms.", "Electrons between the atoms, as in an electride, count as an atom's unless the density has a maximum there."], "structure": {"cell": {"a": 4.422, "c": 2.714}, "sites": [["Mo", "2d", "1/3", "2/3", 0.3773], ["Al", "1a", 0, 0, 0]], "relaxed_in": "r²SCAN", "starting_structure": "a calculated one from the Alexandria database"}, "values": {"mean_charges_e": {"Mo": -0.45, "Al": 0.9}, "mean_basin_volumes_Å3": {"Mo": 17.9, "Al": 10.2}}, "ground_state": {"method": "r²SCAN", "program": "our DFT code", "energy_above_hull_meV_per_atom": 91, "magnetic_order": "none"}, "run_times": {"this_property": ["Our DFT code, r²SCAN single point with Bader charges (3 atoms, 4,608 k-points): 14 s on 4 vCPUs (Intel Xeon)."]}}